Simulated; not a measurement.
{"formula": "MnPd6Sb", "space_group": "P4/mmm", "property": "Bader charges", "method": {"name": "r²SCAN, with Bader's analysis of the density", "program": "our DFT code", "known_error": "In our tests on over 100 crystals, our DFT code's and VASP's mean charges of an element differed by 0.01 e in the median, and by about 0.3 e at most, in perchlorates, where our DFT code's match a calculation with all the electrons."}, "notes": ["A Bader charge is not an oxidation state: in a salt it's usually smaller, and in an alloy it also counts how the atoms share the space.", "Our own script averages the atoms' charges, and gives any maximum of the density on a bond between two like atoms of a non-metal or metalloid to those atoms.", "Electrons between the atoms, as in an electride, count as an atom's unless the density has a maximum there.", "The values leave out spin–orbit coupling.", "The remaining notes are on the crystal's structure and ground state.", "r²SCAN can give a metal moments that are too large, or that the real one lacks, and can choose the wrong order."], "values": {"mean_charges_e": {"Mn": 0.96, "Pd": -0.28, "Sb": 0.72}, "mean_basin_volumes_Å3": {"Mn": 11.2, "Pd": 16.1, "Sb": 16.6}}, "structure": {"cell": {"a": 5.571, "c": 4.005}, "sites": [["Mn", "1a", 0, 0, 0], ["Pd", "2f", 0, 0.5, 0], ["Pd", "4k", 0.247, 0.247, 0.5], ["Sb", "1c", 0.5, 0.5, 0]], "relaxed_in": "r²SCAN", "starting_structure": "a calculated one from the Alexandria database"}, "ground_state": {"method": "r²SCAN", "program": "our DFT code", "energy_above_hull_meV_per_atom": 8, "magnetic_order": "antiferromagnetic"}, "run_times": {"this_property": ["Our DFT code, r²SCAN single point with Bader charges (16 atoms, 448 k-points, spin-polarised): 49 s on 16 vCPUs (AMD EPYC)."]}}